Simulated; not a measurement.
{"step": "SiF3CH3* → CH3* + SiF3*", "face": "C54-TiSi₂(111)", "about": "Part of a network of reactions for the thermal atomic layer deposition of TiSi2 on itself. The slab was cut from the crystal at rev-vdW-DF2's lattice (a = 4.805, b = 8.267, c = 8.541 Å), and is 6.9 Å thick, with its lowest 42% of atoms held and Si outermost. In rev-vdW-DF2 it had the lowest surface energy of 26 endings of 9 low-index faces that aren't polar, each in its smallest cell, at chemical potentials midway between those of the film's equilibria with its two neighbouring solids. In rev-vdW-DF2's tests of this slab with Cl, CO and an adatom, a finer k-mesh than the energies' moved an energy of adsorption by up to 0.01 eV (1.1%), a wider cell (where the site was the same) by 0.006 eV (0.5%), and more held layers by 0.04 eV (3.5%), where the percentages are of those energies' mean size. The film is taken to be this form of the crystal, though it may grow in another, or be amorphous.", "method": "Plane-wave PAW DFT in our DFT code. rev-vdW-DF2 made the structures and vibrations, from starts that learned potentials proposed, and r²SCAN+rVV10, optB88-vdW and RPBE are single points on those structures. optB88-vdW is close kin to rev-vdW-DF2, so their agreement shows little, and RPBE has no dispersion, so it binds large fragments too weakly. A star marks what is adsorbed. Each fragment is alone in its cell on a clean face, where a film that grows is crowded and rough. Energies are electronic, with no zero-point energy unless they say so. The slab is Ti24Si48, with its lowest 30 atoms held, in a cell of 1.36 nm² by 25 Å, with a dipole correction. Its k-mesh is 2×2 shifted for structures and 3×3 for energies, which are extrapolated from a Gaussian smearing of 0.2 eV. Each energy had a search for lower electronic states. rev-vdW-DF2's also tested for a magnet, and the other methods have spin only where it found one. Wavenumbers are with the slab held still, so by the reduced mass the stretch of a bond to one of its atoms is too low, by up to about half where that atom is much the lighter. Reactants and products are each at their lowest found, and apart, from runs that aren't among those timed here. For a metal complex that any cycle doses, a whole silane, H2, O2, O3 and N2O, that is only among the forms in which it lands from the gas. Free molecules and solids were relaxed in rev-vdW-DF2 too, in cells and meshes of their own, and each method has one cutoff for them and the slab. Atoms count as bonded within 1.22 times the sum of their covalent radii plus 0.1 Å, and hollows of different stacking aren't told apart.", "search": "The learned potential PET-MAD began 18 scans and 40 guesses with the bonds half made, and refined the lowest, which it also tried at 24 other places. Another learned potential climbed from 32 copies of the lowest tops. DFT tried 3 of the lowest paths, and a lower one may exist. Moves between sites and conformers are taken to be faster than the step. One calculator jumped between all these structures, which is the likely cause of any warning on its trajectory's energy.", "known_errors": ["Against 15 barriers of small molecules on Ru, Rh, Ir and NiAl, derived from measurements (three are those of functionals that match molecular beams, one of them RPBE), the mean absolute error was 0.41 eV (46% of the mean size) in rev-vdW-DF2, 0.50 (55%) in r²SCAN+rVV10, 0.35 (39%) in optB88-vdW and 0.16 (18%) in RPBE. On average rev-vdW-DF2 put the 7 from the gas 0.56 eV (77%) too low, the 5 splittings on the surface 0.29 eV (31%) too low and the 3 recombinations 0.28 eV (22%) too high. In rev-vdW-DF2, 29 differences between them of over 0.2 eV (0.87 on average) were 58% off, and 86% had the right sign. So rev-vdW-DF2 missed our pass mark (0.2 eV and 25%, with differences under 50% off and 85% right in sign). RPBE met it. Trends between faces are barely tested. No measured case had a halogen, a precursor or a large ligand, or was on Mo or a silicide.", "A random 162 steps were searched again on PET-MAD alone, about three times as hard and from another seed. In rev-vdW-DF2 its top was over 0.1 eV lower (about 14% of a typical barrier) in 24, and that much higher in 11. Only 10 of the lower ones were converged saddles that lead to the products, and those were at most 0.5 eV lower.", "As a test of the program alone, VASP made r²SCAN+rVV10 single points on the same structures for 1099 steps of smaller fragments without spin. Its barriers differed from our DFT code's by a mean 0.004 eV (0.6% of their mean size), and by at most 0.03."], "outcome": "The top is a saddle that was converged on DFT's forces, with a negative curvature along its mode. DFT relaxations from its two sides gave the structures before and after it. Those could stop at 0.05 eV/Å, so either may be a shelf and no true minimum.", "top_above_the_reactants_eV": {"rev-vdW-DF2": 1.6, "r²SCAN+rVV10": 1.65, "optB88-vdW": 1.65, "RPBE": 1.88, "range": "0.28 eV, 17% of their mean size (0.05 eV without RPBE)"}, "top_above_the_free_molecule_eV": {"rev-vdW-DF2": 1.33, "r²SCAN+rVV10": 1.35, "optB88-vdW": 1.29, "RPBE": 1.99, "range": "0.70 eV, 47% of their mean size (0.06 eV without RPBE)", "signs": "agree"}, "reaction_energy_eV": {"rev-vdW-DF2": 0.06, "r²SCAN+rVV10": 0.07, "optB88-vdW": 0.15, "RPBE": 0.43, "range": "0.37 eV, 208% of their mean size (0.09 eV without RPBE)", "signs": "agree"}, "rates": {"about": "By transition-state theory, at kT/h over the highest in free energy of the top and the two sides, with no tunnelling, diffusion or count of equivalent paths. Where two fragments meet, a constant is per site, and is to be multiplied by both coverages. The adsorbate's atoms vibrate harmonically on a rigid slab, with imaginary modes and those under 50 cm⁻¹ raised to that, which understates the entropy of what is loosely bound.", "°C": [200, 300, 400], "forward": {"rev-vdW-DF2_zero_point_change_to_the_top_eV": -0.04, "rev-vdW-DF2_prefactor_over_the_top_at_300_°C_per_s": "3.1e+11", "log10_rate_constant_per_s": {"rev-vdW-DF2": [-5.1, -2.2, -0.2], "r²SCAN+rVV10": [-5.6, -2.6, -0.5], "optB88-vdW": [-5.6, -2.6, -0.5], "RPBE": [-8.0, -4.6, -2.2], "range": [2.9, 2.4, 2.0], "range_without_RPBE": [0.5, 0.4, 0.3]}}, "backward": {"rev-vdW-DF2_zero_point_change_to_the_top_eV": 0.01, "rev-vdW-DF2_prefactor_over_the_top_at_300_°C_per_s": "2.6e+12", "log10_rate_constant_per_s": {"rev-vdW-DF2": [-4.1, -1.2, 0.8], "r²SCAN+rVV10": [-4.4, -1.4, 0.6], "optB88-vdW": [-3.5, -0.8, 1.2], "RPBE": [-3.0, -0.3, 1.6], "range": [1.4, 1.1, 1.0], "range_without_RPBE": [0.9, 0.6, 0.6]}}, "from_the_gas": {"about": "Of an ideal gas that is trapped at every collision, and then either leaves or takes this step, on 15 sites a nm².", "collisions_per_site_and_s_at_10_Pa": [8100.0, 7300.0, 6800.0], "log10_chance_per_collision": {"rev-vdW-DF2": [-18.2, -15.6, -13.8], "r²SCAN+rVV10": [-18.4, -15.8, -13.9], "optB88-vdW": [-17.8, -15.3, -13.5], "RPBE": [-25.3, -21.4, -18.7], "range": [7.5, 6.1, 5.2], "range_without_RPBE": [0.6, 0.5, 0.4]}}}, "in_rev-vdW-DF2": {"apart": {"SiF3CH3*": "no bond to the slab", "CH3*": "C to 1 Si", "SiF3*": "Si to 1 Si and 1 Ti"}, "along_the_path": {"before": {"eV_against_the_top_on_the_structures_mesh": -1.61, "parting_C1–Si5_Å": 1.83, "bonded": "no bond to the slab"}, "top": {"eV_against_the_top_on_the_structures_mesh": 0.0, "parting_C1–Si5_Å": 2.15, "bonded": "C to 1 Si; Si to 1 Si"}, "after": {"eV_against_the_top_on_the_structures_mesh": -0.85, "parting_C1–Si5_Å": 2.97, "bonded": "C to 1 Si; Si to 1 Si"}}, "at_the_top": {"bonds_to_the_slab_Å": {"C1–Si(s)": [2.35], "Si5–Si(s)": [2.36]}, "own_bonds_Å": {"C1–H2": 1.1, "C1–H3": 1.1, "C1–H4": 1.1, "C1–Si5": 2.15, "Si5–F6": 1.64, "Si5–F7": 1.61, "Si5–F8": 1.61}, "bader_charge_e": -0.36, "bader_charges_e": {"C1": -0.57, "H2": 0.03, "H3": 0.07, "H4": 0.04, "Si5": 2.66, "F6": -0.88, "F7": -0.86, "F8": -0.84}, "work_function_eV": {"clean": 4.68, "with_it": 5.08}, "largest_move_of_a_slab_atom_Å": 0.44, "wavenumbers_cm-1": "183i 24 43 55 91 151 175 206 289 318 334 374 432 622 700 741 791 886 1157 1370 1378 2925 3000 3062", "structure_Å": "C1 0.00 0.00 2.26; H2 0.83 -0.47 1.72; H3 0.37 0.22 3.28; H4 -0.87 -0.67 2.34; Si5 -0.36 2.12 2.19; F6 -0.82 3.64 1.80; F7 1.10 2.43 2.78; F8 -1.47 1.89 3.34; Si(s) -0.59 0.90 0.17"}}, "notes": ["SiF3CH3* is taken as it lands from the gas, with no full bond from its Si to the slab. A form with one may be much lower, and may be the one in which it lands on another face.", "In RPBE the reactant lies above the free molecule at this structure, so that method's rates here mean little."], "run_times": ["a search for a fragment's poses with the learned potential PET-MAD (80 atoms): 779 s on 16 vCPUs (AMD EPYC).", "a search for a step's saddles with the learned potential PET-MAD (80 atoms): 1,164 s on 16 vCPUs (Intel Xeon).", "rev-vdW-DF2 search for a saddle and its ends in our DFT code, with the learned potential PET-MAD choosing the steps, 2 runs (80 atoms): 646 to 721 s each on 16 vCPUs (AMD EPYC).", "rev-vdW-DF2 relaxation of a slab in our DFT code (72 atoms): 25 s on 16 vCPUs (AMD EPYC).", "rev-vdW-DF2 single point on a slab in our DFT code, with a search for lower electronic states, 3 runs (72 to 80 atoms): 14 to 337 s each on 16 vCPUs (AMD EPYC).", "r²SCAN+rVV10 single point on a slab in our DFT code, with a search for lower electronic states, 2 runs (72 to 80 atoms): 85 to 213 s each on 16 vCPUs (AMD EPYC).", "optB88-vdW single point on a slab in our DFT code, with a search for lower electronic states, 2 runs (72 to 80 atoms): 27 to 36 s each on 16 vCPUs (AMD EPYC).", "RPBE single point on a slab in our DFT code, with a search for lower electronic states, 2 runs (72 to 80 atoms): 19 to 57 s each on 16 vCPUs (AMD EPYC).", "searches for saddles and their ends with a learned potential, and not DFT (80 atoms): 26 s on one shared H100.", "rev-vdW-DF2 force constants of an adsorbate by finite differences in our DFT code, 2 runs (80 atoms): 391 to 712 s each on 16 vCPUs (AMD EPYC, Intel Xeon)."]}